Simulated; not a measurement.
{"formula": "YMgInS4", "space_group": "Imma", "property": "point defect", "of": {"defect": "N on S's site", "site": ["S", "8i", 0.2446, 0.25, 0.0089]}, "method": {"name": "r²SCAN supercell at one k-point, searched from several starting structures in PBEsol, corrected for its size, and set against HSE06's band edges", "program": "VASP 6.6.1, with our DFT code for the band edges and the permittivity, and pydefect 0.10.1 for the correction", "known_error": "Twenty-four acceptors' levels were 0.26 eV from measured ones on average, and mostly too deep; formation energies were 0.5 eV off for Schottky and Frenkel pairs, nearly all in halides, and a like calculation of neutral oxygen vacancies was 0.8 eV off."}, "notes": ["N₂ is taken as no richer than at 1000 K and 1 bar, and all else is at 0 K.", "Only the nearest neighbours are listed, so longer bonds may be left out.", "The remaining notes are on the crystal's structure and ground state.", "The gap in r²SCAN is typically 20 to 30% too narrow, by our tests."], "values": {"host_band_gap_eV": 1.72, "stable_charges": [3, -1], "further_charges_may_be_stable": true, "transition_levels": [{"charges": "+3/-1", "above_valence_band_eV": 0.59, "below_conduction_band_eV": 1.13}], "formation_energy_with_fermi_level_at_valence_band_top_eV": {"+3": 1.27, "+2": 1.92, "+1": 2.77, "-1": 3.65}, "formation_energy_with_fermi_level_in_mid_gap_eV": 2.79, "growth_for_these_energies": {"favours_the_defect": "most", "chemical_potentials_from_elements_at_0_K_eV": {"N": -1.03, "S": -1.16}, "in_equilibrium_with": ["the phases into which the crystal would decompose, in its place", "N₂ gas at 1000 K and 1 bar", "solid MgS from the Materials Project", "solid MgIn₂S₄ from the Materials Project", "solid InS from the Materials Project"]}}, "structure": {"cell": {"a": 7.718, "b": 7.772, "c": 10.917}, "sites": [["Y", "4a", 0, 0, 0], ["Mg", "4c", 0.25, 0.25, 0.25], ["In", "4e", 0, 0.25, 0.6317], ["S", "8h", 0, 0.0213, 0.2485], ["S", "8i", 0.2446, 0.25, 0.0089]], "relaxed_in": "r²SCAN", "starting_structure": "a calculated one from the Alexandria database"}, "ground_state": {"method": "r²SCAN", "program": "our DFT code", "energy_above_hull_meV_per_atom": 28, "magnetic_order": "none"}, "notes_on_the_results": {"notes": ["Charges from +3 to −1 were calculated, in a supercell of 56 atoms whose images lie 11.0 Å apart. There, at one mean-value k-point, away from Γ, VASP relaxed 17 defect structures with PBEsol, and then, with r²SCAN, the best at each charge that the defect held. A relaxation stops, often at its first step in the second functional, once it is predicted to gain under 4 meV more in the first or 8 meV in the second, and that gain is counted. One that runs out of steps may have up to 50 meV left. The size correction (after Kumagai and Oba) uses a static permittivity of 12.4 to 12.7 by axis. Of two sites it is on the one that is lowest at a charge of −1, by 0.47 eV in PBEsol. Its other charges were started only there, and on another site its levels may differ.", "Aligned by the mean electrostatic potential, HSE06's valence-band top lies 0.41 eV below r²SCAN's, and its conduction-band bottom 0.10 eV above r²SCAN's, whose gap is 1.21 eV with the supercell's settings. Unless it is said below, a deep level stays put while those edges move, so its depth changes by that edge's shift.", "The level (+3/−1) takes more than one electron at once (negative U), and there the charge +2 lies 0.05 eV higher, +1 lies 0.31 eV higher and 0 lies 0.09 eV higher with its hole self-trapped (and its self-interaction taken out).", "At a charge of −1, it has 1 In at 2.15 Å, 1 Mg at 2.20 Å and 2 Y at 2.26 Å, where S had 1 In at 2.50 Å, 1 Mg at 2.63 Å and 2 Y at 2.71 Å. At a charge of +3, it has 1 S at 1.68 Å, 2 Y at 2.33 Å and 1 Mg at 2.32 Å, where S had 1 In at 2.50 Å, 1 Mg at 2.63 Å and 2 Y at 2.71 Å (of which 1 In is now 4.30 Å away), and lies 1.1 Å off the site, and one S atom has moved 1.7 Å towards the defect's site, and two S have formed a bond of 2.17 Å.", "At a charge of +1 it or the atoms near it can rearrange, but the best such structure that was found misses being stable by 0.31 eV where it comes nearest: it has 1 S at 1.79 Å, 1 Mg at 2.06 Å and 2 Y at 2.22 to 2.48 Å, where S had 1 In at 2.50 Å, 1 Mg at 2.63 Å and 2 Y at 2.71 Å (of which 1 In is now 5.00 Å away), and lies 1.7 Å off the site, and one In atom has moved 0.9 Å away from the defect's site.", "These energies put the crystal 28 meV per atom above its competing phases of other formulas, which is within the functional's error, so it is taken as level with them, which narrows the chemical potentials' range or fixes them.", "The following capture's numbers are only for information, and aren't settled, since one of its two states is never stable. At a charge of 0 the defect can capture an electron from the conduction-band bottom, which frees 1.21 eV. The atoms then move, by 3.4 amu^½ Å in mass-weighted distance, and give 0.56 eV to phonons, so the emission peaks at 0.65 eV. Of that relaxation, 0.15 eV is the correction for the cell's size, mostly for the ions' polarisation beyond it. The motion and its forces are only those within the cell. By the forces that set off that motion, the phonons' mean energy is 25 meV, and so the Huang–Rhys factor is 22. That makes the band 0.28 eV wide at half its height in the cold, and 0.42 eV at 300 K. The two states' parabolas cross 0.19 eV up, which is the classical barrier to capture without light. Any error in HSE06's gap passes into these energies. This capture is at the level (0/−1), 0.50 eV above the valence-band top and 1.21 eV below the conduction-band bottom. That isn't among the levels above, since the state at a charge of 0 misses being stable by 0.09 eV where it comes nearest. In that state the hole traps itself. 59% of its orbital is on one S, with 8% on another S nearby. The first S's bond to In, of 2.48 Å, lengthens by 0.07 Å, its 2 bonds to Mg, of 2.62 to 2.68 Å, lengthen by between 0.11 and 0.42 Å, and its bond to Y, of 2.74 Å, lengthens by 0.14 Å. The S moves 0.24 Å relative to those neighbours.", "With the Fermi level at the valence-band top, the formation energy is 3.14 eV at a charge of 0. By these runs that charge is never stable."]}, "run_times": {"this_property": ["Our DFT code, r²SCAN single point (14 atoms, 3×3×3 k-mesh): 11 s on 4 vCPUs (Intel Xeon).", "Our DFT code, HSE06 single point (14 atoms, 48 k-points): 53 s on 16 vCPUs (Intel Xeon).", "Our DFT code, r²SCAN single point with band energies (14 atoms, 4×4×4 k-mesh, bands at 4 k-points): 18 s on 4 vCPUs (Intel Xeon).", "Our DFT code, r²SCAN DFPT Γ-point phonons, permittivity and Born charges with their ground state (14 atoms, 4×4×4 k-mesh, 5×5×5 k-mesh for the density and further k-points of its own for the field's response): 68 s on 16 vCPUs (AMD EPYC).", "pydefect, finite-size charge corrections, 27 runs: 2 to 3 s each on 4 vCPUs (Intel Xeon), summing to 56 s.", "Its runs, timed or not, include those on the perfect crystal, and any on an element, but not those behind its hull of competing phases."]}}